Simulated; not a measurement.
{"formula": "AgIn3Sn", "space_group": "Fmmm", "property": "relaxed structure and formation energy", "method": {"name": "r²SCAN", "program": "dft", "known_error": "On alloys and other crystals with few anions or none in our tests, it missed measured formation enthalpies by 0.05 eV per atom and volumes by 1.5% on average. Its competing phases and elements may have used any of our builds. Put on one zero, their energies agreed within 0.13 meV per atom in nine of ten, but about one magnetic run in fifty ended in another state."}, "notes": ["The values with spin–orbit coupling rest on a further run, with no atom moved. All the others leave it out.", "The hull is built from a list of measured and predicted phases of these elements, in the same method. Most of those were relaxed by a learned potential and then loosely by DFT, which in a few left the potential's cell as it was.", "In our tests the cohesive energies of 22 transition metals missed by 0.4 eV per atom on average, and a compound carries its elements' errors in proportion.", "The states at the Fermi level are averaged over about 0.1 eV.", "A label such as In1 counts that element's sites, in the structure's order.", "The formation energy is relative to fcc Ag, tetragonal In and grey Sn.", "Our list of phases has no other structure of this formula, so none was compared.", "r²SCAN puts grey tin, the reference for Sn, about 0.1 eV per atom too far below white tin, the metal (against the real difference in Mehl et al., arXiv:2010.07168). So a metal's formation energy can be about 0.1 eV too high for each Sn atom, as our fit to measured intermetallics also finds, with a wide scatter. That changes its energy above the hull only where elemental Sn is a competing phase."], "values": {"formation_energy_eV_per_atom": 0.081, "energy_above_hull_meV_per_atom": 120, "cohesive_energy_eV_per_atom": 2.58, "band_gap_eV": 0.0, "states_at_fermi_level_per_eV_per_atom": 0.4, "unenhanced_sommerfeld_coefficient_mJ_per_K2_per_mol_of_atoms": 0.95, "density_g_per_cm3": 7.46, "volume_Å3_per_atom": 25.42, "magnetic_order": "none", "formation_energy_with_spin_orbit_eV_per_atom": 0.081, "band_gap_with_spin_orbit_eV": 0.0, "states_at_fermi_level_with_spin_orbit_per_eV_per_atom": 0.41, "dimensions_of_bonding": 3, "is_polar": false, "nearest_neighbours_Å": {"Ag–In": 2.88, "Sn–Sn": 3.06}, "neighbours": {"Ag": "8 In (4 at 2.88 and 4 at 3.03 Å) and 2 Ag at 3.16 Å", "In1": "4 Ag at 2.88 Å and 4 In (2 at 3.21 and 2 at 3.32 Å)", "In2": "2 Ag at 3.03 Å, 4 In (2 at 3.17, 1 at 3.21 and 1 at 3.41 Å) and 4 Sn (2 at 3.26 and 2 at 3.35 Å)", "Sn": "2 Sn at 3.06 and 3.27 Å and 8 In (4 at 3.26 and 4 at 3.35 Å)"}, "lowest_mixture_of_other_formulas": [{"formula": "AgIn2", "space_group": "Fm-3m", "share_of_atoms": 0.6, "formation_energy_eV_per_atom": -0.066, "structure_is_by_analogy": true}, {"formula": "In", "share_of_atoms": 0.2}, {"formula": "Sn", "share_of_atoms": 0.2}], "energy_above_that_mixture_meV_per_atom": 120}, "structure": {"cell": {"a": 6.327, "b": 9.389, "c": 17.12}, "sites": [["Ag", "8f", 0.25, 0.25, 0.25], ["In", "8i", 0, 0, 0.2205], ["In", "16m", 0, 0.2392, 0.4005], ["Sn", "8g", 0.2416, 0, 0]], "relaxed_in": "r²SCAN", "before_relaxation": {"source": "a calculated one from the Alexandria database", "space_group": "Fmmm", "cell": {"a": 6.312, "b": 10.372, "c": 15.988}, "sites": [["Ag", "8f", 0.25, 0.25, 0.25], ["In", "8i", 0, 0, 0.2078], ["In", "16m", 0, 0.2166, 0.4023], ["Sn", "8g", 0.2326, 0, 0]]}}, "notes_on_the_results": {"notes": ["DFT reaches this structure both by itself and after a learned potential has taken the relaxation's first steps. No distortion of lower symmetry was looked for, except any that an order of spins or orbitals brings, so the crystal may be unstable against one.", "The AgIn₂ in the mixture lies 19 meV per atom below a measured form, which is in space group I4/mcm (COD 1509415).", "No lower state came from starting with parallel or opposed spins."]}, "run_times": {"relaxation_and_ground_state": ["The learned potential PET-MAD, first guess at the structure, which DFT may not use (10 atoms): 15 s on 4 vCPUs (AMD EPYC).", "r²SCAN single point, 10 runs (10 atoms): from 11 s (160 k-points, light settings) to 54 s (351 k-points) on 4 vCPUs (Intel Xeon), summing to 4.3 min.", "r²SCAN single point, 4 runs (20 atoms, spin-polarised, light settings): from 12 s (72 k-points) to 28 s (80 k-points) on 16 vCPUs, summing to 68 s.", "r²SCAN relaxation, 2 runs (10 atoms, 189 k-points): 15 s (7 steps) and 33 s (8 steps) on 16 vCPUs.", "r²SCAN relaxation, 2 runs (10 atoms, 63 k-points): 16 s (2 steps) and 26 s (8 steps) on 4 vCPUs (Intel Xeon).", "r²SCAN single point with band energies (10 atoms, 189 k-points, bands at 183 k-points): 12 s on 16 vCPUs (AMD EPYC).", "r²SCAN single point with density of states (10 atoms, 75 k-points, 600-point k-mesh for the density of states): 6 s on 16 vCPUs (AMD EPYC).", "r²SCAN+SOC single point with density of states (10 atoms, 75 k-points, 600-point k-mesh for the density of states): 19 s on 16 vCPUs (AMD EPYC).", "Together these used 62 vCPU-minutes."]}}